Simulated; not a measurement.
{"formula": "Zr3Al", "space_group": "Pm-3m", "property": "phonon spectrum", "method": {"name": "harmonic phonons by finite displacements in r²SCAN", "program": "The DFT code for the forces and phonopy 4.13 for the interpolation, with our own scripts for the force constants and sums", "known_error": "In our tests on crystals that r²SCAN makes metals without moments, the entropy at 298 K was typically 2% from the measured one and at worst 13% too low (13 crystals), the highest optical frequency at Γ, without any longitudinal shift, typically 4% and at worst 14% (14), and the zone's boundary wasn't tested."}, "notes": ["The force constants are from frozen waves at 6 distinct wavevectors, on a superlattice that is at least 15 Å across.", "The electrons are smeared by 0.15 eV, which weakens any anomaly that comes from the Fermi surface.", "The sums over the modes are given whether or not the crystal survives to each temperature, and leave out anharmonicity, thermal expansion and the electrons' part.", "The k-points can move a metal's low modes far: in our tests a denser mesh raised one by half in one metal, and made a large imaginary one real in another.", "An instability that the Fermi surface causes between the calculated wavevectors could be missed, as could a weak one to a uniform strain.", "The Debye temperature is that of a Debye spectrum with the same mean frequency, and can lie far from the usual one, which rests on the sound waves.", "The dispersion's lines are in the reciprocal axes of the conventional cell, and run from Γ up to the wave that doubles the primitive cell. A point with * is interpolated, which is least sure for the lowest branches, and can make a real mode imaginary."], "caution": "The crystal's structure or ground state is in some doubt; see the notes after the results.", "values": {"has_imaginary_modes": false, "highest_frequency_cm-1": 262, "optical_frequencies_at_gamma_cm-1": [175, 175, 175, 182, 182, 182, 244, 244, 244], "frequencies_at_zone_boundary_cm-1": {"R": [40, 40, 106, 106, 106, 131, 131, 131, 204, 255, 255, 255], "M": [96, 109, 131, 131, 141, 141, 162, 176, 206, 246, 262, 262], "X": [119, 119, 124, 133, 133, 148, 170, 207, 207, 250, 250, 261]}, "dispersion_cm-1": {"(ζ, 0, 0)": {"ζ = 0": [0, 0, 0, 175, 175, 175, 182, 182, 182, 244, 244, 244], "ζ = 1/8*": [33, 33, 46, 168, 173, 173, 183, 186, 186, 245, 245, 248], "ζ = 1/4*": [65, 65, 90, 150, 165, 165, 183, 196, 196, 246, 246, 255], "ζ = 3/8*": [96, 96, 127, 131, 150, 150, 178, 204, 204, 248, 248, 260], "ζ = 1/2": [119, 119, 124, 133, 133, 148, 170, 207, 207, 250, 250, 261]}, "(ζ, ζ, 0)": {"ζ = 0": [0, 0, 0, 175, 175, 175, 182, 182, 182, 244, 244, 244], "ζ = 1/8*": [33, 46, 70, 165, 166, 171, 184, 189, 189, 245, 247, 249], "ζ = 1/4": [66, 89, 124, 139, 151, 161, 176, 192, 198, 246, 253, 258], "ζ = 3/8*": [91, 113, 123, 131, 148, 150, 168, 178, 203, 246, 259, 261], "ζ = 1/2": [96, 109, 131, 131, 141, 141, 162, 176, 206, 246, 262, 262]}, "(ζ, ζ, ζ)": {"ζ = 0": [0, 0, 0, 175, 175, 175, 182, 182, 182, 244, 244, 244], "ζ = 1/8*": [46, 46, 86, 164, 164, 164, 185, 185, 194, 247, 247, 250], "ζ = 1/4*": [87, 87, 137, 139, 139, 143, 166, 166, 208, 253, 253, 256], "ζ = 3/8*": [86, 86, 122, 122, 128, 128, 129, 131, 209, 255, 255, 255], "ζ = 1/2": [40, 40, 106, 106, 106, 131, 131, 131, 204, 255, 255, 255]}}, "density_of_states": {"bin_width_cm-1": 20, "percent_of_modes": [0, 0, 1, 2, 7, 9, 18, 14, 9, 6, 7, 0, 23, 2]}, "mean_frequency_cm-1": 169, "mean_frequency_by_element_cm-1": {"Zr": 144, "Al": 245}, "debye_temperature_of_the_mean_frequency_K": 325, "widest_gap_cm-1": 34, "branch_groups": [{"branches": 9, "range_cm-1": [0, 210], "kinetic_energy_percent": {"Zr": 98}}, {"branches": 3, "range_cm-1": [244, 262], "kinetic_energy_percent": {"Al": 93}}], "zero_point_energy_meV_per_atom": 31.5, "vibrational_free_energy_meV_per_atom": {"50 K": 31, "100 K": 28, "200 K": 10, "298 K": -18, "600 K": -149, "1000 K": -382}, "vibrational_entropy_J_per_K_mol_atoms": {"50 K": 2.5, "100 K": 10.1, "200 K": 23.3, "298 K": 32.4, "600 K": 49.3, "1000 K": 61.9}, "isochoric_heat_capacity_J_per_K_mol_atoms": {"50 K": 6.3, "100 K": 15.6, "200 K": 21.8, "298 K": 23.5, "600 K": 24.6, "1000 K": 24.8}, "isochoric_specific_heat_at_298_K_J_per_g_K": 0.312, "mean_on_site_force_constant_N_per_m": {"Zr": 121, "Al": 97}, "rms_displacement_along_one_axis_at_298_K_Å": {"Zr": 0.075, "Al": 0.08}, "rms_displacement_along_one_axis_at_0_K_Å": {"Zr": 0.038, "Al": 0.052}}, "structure": {"cell": {"a": 4.377}, "sites": [["Zr", "3c", 0, 0.5, 0.5], ["Al", "1a", 0, 0, 0]], "relaxed_in": "r²SCAN", "starting_structure": "a calculated one from the Materials Project"}, "ground_state": {"method": "r²SCAN", "program": "dft", "energy_above_hull_meV_per_atom": 0, "magnetic_order": "none"}, "notes_on_the_results": {"notes": ["The zone's boundary is listed only where a wave doubles the cell. The softest mode there has 100% of its kinetic energy on Zr. Zr moves furthest.", "The remaining notes are on the crystal's structure and ground state.", "Learned potentials relaxed some other structures of this formula and put them higher, and DFT didn't calculate them, so one may still be lower."]}, "run_times": {"this_property": ["r²SCAN single point (4 atoms, 2,048 k-points): 11 s on 4 vCPUs (AMD EPYC).", "r²SCAN single point, 10 runs: from 22 s (4 atoms, 2,048 k-points) to 98 s (16 atoms, 512 k-points) on 16 vCPUs (AMD EPYC), summing to 8.3 min.", "phonopy, phonon spectrum and thermal properties from given force constants (4 atoms): 2 s on 4 vCPUs (AMD EPYC).", "phonopy, phonon density of states from given force constants (4 atoms): 2 s on 4 vCPUs (AMD EPYC).", "phonopy, phonon dispersion from given force constants (4 atoms): 2 s on 4 vCPUs (AMD EPYC).", "Together these used 2.2 vCPU-hours."]}}